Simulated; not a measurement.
{"material": "amorphous In₆₅Zn₁₈Ga₁₁Si₆ oxide", "nominal_atomic_percent": {"Ga": 4.51, "In": 26.64, "O": 59.02, "Si": 2.46, "Zn": 7.38}, "how_its_cells_were_made": "The learned potential PET-MAD-S 1.6 cooled 6 melts of about 100 atoms (starting temperature 3100 to 3600 K) at 68 to 78 K/ps, with its pressure corrected to DFT's, to 45% of their starting temperature, and then to 300 K in a few ps. VASP, in r²SCAN+rVV10 without spin, then relaxed each glass's atoms and volume at 0 K. Springs kept the hot anions from pairing. So fast a quench leaves more disorder than a real glass has, and the composition may really crystallise or unmix.", "cell": "Number 3 of 6. One cell's values scatter about the glass's.", "atoms_in_the_cell": {"Ga": 5, "In": 27, "O": 59, "Si": 2, "Zn": 7}, "structure": {"method": "A learned potential's quench, last relaxed in r²SCAN+rVV10 by our DFT code.", "cubic_cell_side_angstrom": 10.783, "positions_angstrom": {"Ga": [[1.47, 7.65, 8.29], [3.85, 10.75, 5.0], [1.4, 8.77, 5.56], [5.59, 2.76, 8.56], [10.72, 1.91, 8.41]], "In": [[0.11, 8.99, 2.6], [2.48, 4.43, 8.62], [8.48, 5.6, 4.34], [7.22, 8.42, 1.34], [3.63, 8.31, 2.82], [10.24, 6.72, 10.55], [2.75, 1.1, 7.6], [10.14, 9.94, 8.75], [2.28, 9.65, 10.41], [5.22, 0.32, 1.98], [6.36, 8.33, 4.58], [2.04, 5.76, 1.53], [5.58, 5.5, 3.32], [7.43, 7.7, 9.09], [5.51, 2.6, 4.59], [8.58, 2.63, 6.34], [0.28, 0.77, 5.4], [4.31, 8.49, 7.58], [10.5, 5.21, 7.05], [9.22, 8.4, 6.02], [8.12, 0.47, 3.59], [3.54, 5.99, 5.8], [6.92, 10.56, 7.0], [2.38, 1.21, 2.08], [2.28, 3.27, 5.0], [4.44, 3.69, 0.93], [7.5, 1.49, 10.52]], "O": [[10.63, 9.58, 4.67], [6.08, 7.27, 10.69], [6.54, 10.48, 0.43], [1.1, 0.37, 8.91], [9.58, 4.23, 5.5], [0.53, 8.47, 9.81], [1.01, 10.43, 1.36], [1.18, 2.21, 6.74], [7.51, 6.99, 5.91], [8.48, 9.15, 7.83], [3.83, 1.69, 5.58], [9.7, 0.82, 7.13], [4.05, 5.53, 1.98], [1.28, 4.62, 3.4], [0.46, 4.91, 0.43], [2.81, 7.79, 1.03], [6.48, 1.07, 8.64], [3.82, 2.89, 8.12], [7.83, 9.74, 5.15], [1.77, 7.95, 3.89], [2.55, 7.67, 6.59], [4.09, 4.3, 4.67], [4.3, 2.22, 2.51], [6.09, 0.73, 3.8], [6.69, 4.48, 4.87], [2.32, 3.1, 1.0], [3.65, 0.15, 0.54], [1.04, 3.03, 9.51], [9.42, 0.83, 9.92], [8.97, 4.28, 2.68], [4.59, 7.13, 4.33], [5.63, 2.65, 10.42], [3.4, 10.37, 3.27], [6.8, 4.0, 7.92], [7.9, 1.9, 1.87], [8.72, 8.15, 10.74], [0.86, 5.95, 8.65], [6.8, 1.72, 6.09], [2.2, 10.42, 5.89], [5.08, 9.62, 5.86], [3.08, 7.94, 9.21], [6.42, 4.13, 1.97], [6.06, 9.12, 8.44], [0.29, 8.63, 7.15], [3.72, 10.38, 8.55], [0.08, 7.03, 1.91], [8.29, 3.62, 0.09], [1.92, 4.8, 6.51], [4.9, 6.39, 7.31], [7.32, 6.93, 3.11], [9.45, 1.77, 4.43], [9.02, 9.98, 2.17], [9.62, 3.42, 8.06], [10.69, 2.37, 1.25], [3.4, 5.13, 10.31], [5.67, 9.01, 2.62], [1.31, 1.85, 3.8], [8.93, 6.18, 8.78], [10.21, 6.71, 5.27]], "Si": [[0.85, 3.32, 0.33], [7.92, 3.55, 1.68]], "Zn": [[0.6, 6.31, 3.84], [8.25, 4.4, 9.16], [10.04, 0.54, 0.96], [6.47, 5.46, 6.69], [10.53, 3.13, 3.2], [4.23, 6.89, 10.54], [5.25, 10.54, 9.72]]}}, "density": {"method": "The volume that VASP's r²SCAN+rVV10 gave after the learned potential's quench.", "known_error": "It was 4% from the measured density (root mean square) in 45 oxide glasses and dense films.", "g_per_cm3": 6.5}, "thermal_conductivity": {"method": "Calculated by the harmonic theory of Allen and Feldman, in r²SCAN+rVV10 without spin, by our plane-wave PAW DFT code. That relaxed the cell's atoms again at its volume, to 0.003 eV/Å, and found its force constants by perturbation theory, at 500 eV and Γ. They were interpolated to 4×4×4 wavevectors, with the long-ranged forces of the Born charges. A mode's diffusivity sums its couplings to the others by the heat flux, and we gave that sum's delta function a Gaussian's standard deviation of 1 meV, which is four spacings of the lower half of the modes. The modes have Bose–Einstein statistics, and the structure is frozen at every temperature. Anharmonicity, the long free paths of sound waves, any electrons' heat and a film's interfaces are left out.", "known_error": "It usually reads low, and it failed its check on films. For about 55 bulk oxide glasses at room temperature, it gave a median 0.8 of the measured value, and 0.65 to 1.1 for eight in ten. About a quarter of those were measured as diffusivities, which we multiplied by our own heat capacities. For 19 oxide and nitride films the median was 0.8 too, but that range was 0.5 to 1.6, and it predicted the changes between one laboratory's films no better than assuming none. In–Zn and In–Ga–Zn oxides read 0.45 to 0.75, and no oxide of Hf or Zr could be checked. Other temperatures are nearly unchecked, and the cold values can be much lower still, as Si₃N₄'s was at 100 K.", "cautions": ["Some of these results are doubtful; see the notes after them."], "at_300_k_w_per_m_k": 0.827, "along_x_y_and_z_at_300_k_w_per_m_k": [0.86, 0.83, 0.791], "by_temperature_w_per_m_k": {"100 K": 0.456, "150 K": 0.606, "200 K": 0.709, "250 K": 0.779, "300 K": 0.827, "400 K": 0.884, "500 K": 0.915, "600 K": 0.933}, "notes_on_the_results": {"cautions": ["In this cell, the Bragg reflections are near or over our limit for a glass, so there may be some crystalline order."]}}, "dielectric_response": {"method": "Perturbation theory in r²SCAN+rVV10 by our DFT code, on a shifted 2×2×2 mesh, with the ions' part from the harmonic modes at Γ. One soft mode can dominate that part in a cell.", "known_error": "These weren't themselves checked against measurements. In 356 oxide cells both constants were a median 2% above those of a method in VASP, whose static constant erred by about 25% against measured oxides. That one was 1.6 to 1.8 times too high for five of nine films with much La or Zr, and only 0.4 to 0.6 of the four highest measured constants, those of Nb₂O₅, SrTa₂O₆, LaLuO₃ and a bismuth borate.", "electronic_dielectric_constant": 4.34, "static_dielectric_constant": 15.1, "mean_born_charges_e": {"Ga": 2.99, "In": 3.28, "O": -2.13, "Si": 3.35, "Zn": 2.15}}, "run_times": ["r²SCAN+rVV10 relaxation, perturbation theory with a field and Allen–Feldman sums in our DFT code (100 atoms): 708 s on 16 vCPUs (AMD EPYC)."]}